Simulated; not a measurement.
{"formula": "Sr4NiTaO8", "space_group": "Cmmm", "property": "magnetocrystalline anisotropy and orbital moments", "method": {"name": "r²SCAN with spin–orbit coupling", "program": "dft", "known_error": "Our tests hardly cover such a crystal, and so don't give its error."}, "notes": ["These values belong to the calculated collinear order, which may well not be the real one, and another order would have others.", "None of the insulators with first-row d³ or high-spin d⁵ ions that we set against measurement had a measured anisotropy over 0.3 meV per magnetic atom. Where the calculated one was larger, PBE and r²SCAN have differed by as much as a factor of two or three.", "The finest k-mesh has 256 points, with a smearing of 0.05 eV.", "The anisotropy is for 0 K, and includes the dipolar energy.", "An element's sites are numbered as they come in the structure.", "The remaining notes are on the crystal's structure and ground state.", "In our tests on oxides, the gap in r²SCAN with a U missed measured ones by 0.5 eV on average, and was about as often too wide as too narrow.", "r²SCAN+U can choose the wrong magnetic order, or give one to a crystal that really has none."], "caution": "Some of these results are doubtful; see the notes after them.", "structure": {"cell": {"a": 5.574, "b": 12.463, "c": 5.556}, "sites": [["Sr", "4i", 0, 0.354, 0], ["Sr", "4j", 0, 0.1422, 0.5], ["Ni", "2a", 0, 0, 0], ["Ta", "2c", 0.5, 0, 0.5], ["O", "4i", 0, 0.1562, 0], ["O", "4j", 0, 0.3381, 0.5], ["O", "8o", 0.2524, 0, 0.2515]], "relaxed_in": "r²SCAN+U (U = 2.4 eV on Ni)", "starting_structure": "a calculated one, made by putting other elements into a structure from the Materials Project or the Crystallography Open Database and relaxing it with the learned potential PET-OMat"}, "values": {"spin_magnetisation_T": 0.06}, "ground_state": {"method": "r²SCAN+U", "program": "dft", "energy_above_hull_meV_per_atom": 0, "magnetic_order": "ferromagnetic", "kind_of_order_is_decided_in_this_method": false}, "notes_on_the_results": {"notes": ["These values may be far off, even in sign, since it is an insulator whose Ni has 4 of one spin's d orbitals, and 3 of the other's, over 80% full.", "The anisotropy is from self-consistent runs with spin–orbit coupling, since second variation fails for it. In r²SCAN, without the coupling, the spin moments within atomic spheres are Ni 0.95, O1 −0.07, O3 0.04 μB. This calculation leaves out the U, so its moments and gap differ from the ground state's. Without spin–orbit coupling, and on a rough k-mesh, the gap is about 0.2 eV. With the coupling, the narrowest in the self-consistent runs is 0.24 eV.", "The easiest direction comes out as b. Spins along a cost 0.56 meV per magnetic atom more, and along c, the hardest, 0.56. The barrier between the first two is K = 0.46 MJ/m³.", "No orbital moments are given, since they come from second variation, which fails for this crystal.", "The anisotropy field 2|K|/M would be 19.4 T and the hardness 12.66, but no field, magnetic hardness or energy product is given as a value where μ₀M is under 0.2 T.", "The remaining notes are on the crystal's structure and ground state.", "The magnetic order is undecided, since the lowest states are too close to rank with confidence."]}, "run_times": {"this_property": ["r²SCAN single point with force-theorem magnetic anisotropy, stopped by an error (14 atoms, 90 k-points, spin-polarised): 21 s on 16 vCPUs (AMD EPYC).", "r²SCAN single point (14 atoms, 90 k-points, spin-polarised): 32 s on 4 vCPUs (AMD EPYC).", "pymatgen, Ewald sums of magnetic dipoles: 1 s on 4 vCPUs (AMD EPYC).", "r²SCAN+SOC single point, 6 runs (14 atoms): from 40 s (90 k-points) to 1.8 min (256 k-points) on 16 vCPUs, summing to 7.4 min.", "Together these used 2.1 vCPU-hours."]}}